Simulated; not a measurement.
{"formula": "Ca8Ga2Al", "space_group": "C2/m", "property": "Bader charges", "method": {"name": "r²SCAN, with Bader's analysis of the density", "program": "our DFT code", "known_error": "In our tests on over 100 crystals, our DFT code's and VASP's mean charges of an element differed by 0.01 e in the median, and by about 0.3 e at most, in perchlorates, where our DFT code's match a calculation with all the electrons."}, "notes": ["Sites are numbered by element in the order of the structure's list, and are given only where an element's atoms differ by 0.05 e or more.", "A Bader charge is not an oxidation state: in a salt it's usually smaller, and in an alloy it also counts how the atoms share the space.", "Our own script averages the atoms' charges, and gives any maximum of the density on a bond between two like atoms of a non-metal or metalloid to those atoms.", "Electrons between the atoms, as in an electride, count as an atom's unless the density has a maximum there."], "caution": "The crystal's structure or ground state is in some doubt; see the notes after the results.", "values": {"mean_charges_e": {"Ca": 1.18, "Ga": -3.07, "Al": -3.3}, "charges_of_unlike_sites_e": {"Ca1": 1.11, "Ca2": 1.22, "Ca3": 1.18, "Ca4": 1.21}, "mean_basin_volumes_Å3": {"Ca": 19.0, "Ga": 60.8, "Al": 70.3}}, "structure": {"cell": {"a": 18.551, "b": 5.315, "c": 7.462, "beta": 110.75}, "sites": [["Ca", "4i", 0.0989, 0, 0.4546], ["Ca", "4i", 0.1706, 0, 0.9589], ["Ca", "4i", 0.3021, 0, 0.6966], ["Ca", "4i", 0.4708, 0, 0.2142], ["Ga", "4i", 0.3204, 0, 0.3065], ["Al", "2a", 0, 0, 0]], "relaxed_in": "r²SCAN", "starting_structure": "a calculated one from the Alexandria database"}, "ground_state": {"method": "r²SCAN", "program": "our DFT code", "energy_above_hull_meV_per_atom": 7, "magnetic_order": "ferromagnetic", "kind_of_order_is_decided_in_this_method": false}, "notes_on_the_results": {"notes": ["The remaining notes are on the crystal's structure and ground state.", "The magnetic order is undecided, since no order with opposed spins was tried. DFT often gives a metal weak moments that the real one lacks, so this one's may not be real."]}, "run_times": {"this_property": ["Our DFT code, r²SCAN single point with Bader charges, 2 runs (11 atoms, 315 k-points, spin-polarised): 55 to 99 s each on 16 vCPUs (AMD EPYC)."]}}